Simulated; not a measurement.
{"formula": "CuNi2Mn3(PO4)6", "space_group": "P1", "property": "magnetic moments under pressure", "method": {"name": "r²SCAN+U (U = 2.4 eV on Ni and 1.7 eV on Mn), from cells of slightly less and more volume with the shape and atoms relaxed, at 0 K", "program": "dft", "known_error": "In our tests of r²SCAN on three strongly magnetic metals, the net moment's fall with pressure was within 12% of the measured one in two of them, but three times too small in YFe₂, and in 29 crystals whose d ln m/d ln V was 1 or more, another meta-GGA found no magnetic order in half, and typically differed by a factor of two in the rest."}, "notes": ["The remaining notes are on the crystal's structure and ground state.", "r²SCAN binds monovalent Cu in oxides too weakly against divalent Cu and the metal, by about 0.1 eV for each Cu atom in our test against measurement. So it makes Cu₂O unstable against CuO and Cu, though the real one is stable.", "r²SCAN+U can choose the wrong magnetic order, or give one to a crystal that really has none.", "With a U, an order of the d orbitals can distort a crystal far more than it really does."], "caution": "Some of these results are doubtful; see the notes after them.", "structure": {"cell": {"a": 8.244, "b": 8.302, "c": 8.367, "alpha": 60.47, "beta": 61.11, "gamma": 61.23}, "sites": [["Cu", "1a", 0, 0, 0], ["Ni", "1a", 0.1399, 0.1408, 0.141], ["Ni", "1a", 0.6408, 0.6415, 0.6394], ["Mn", "1a", 0.2801, 0.2836, 0.2819], ["Mn", "1a", 0.4971, 0.5006, 0.5002], ["Mn", "1a", 0.7774, 0.7849, 0.7852], ["P", "1a", 0.0991, 0.6797, 0.3881], ["P", "1a", 0.1837, 0.6008, 0.8908], ["P", "1a", 0.3881, 0.1023, 0.6806], ["P", "1a", 0.5949, 0.8938, 0.188], ["P", "1a", 0.6805, 0.3926, 0.1043], ["P", "1a", 0.8901, 0.1848, 0.6012], ["O", "1a", 0.0214, 0.6335, 0.8312], ["O", "1a", 0.0541, 0.2014, 0.3988], ["O", "1a", 0.1008, 0.8785, 0.2238], ["O", "1a", 0.1424, 0.5219, 0.3164], ["O", "1a", 0.1635, 0.7603, 0.9424], ["O", "1a", 0.1976, 0.3975, 0.0586], ["O", "1a", 0.2252, 0.0994, 0.8772], ["O", "1a", 0.254, 0.6313, 0.4702], ["O", "1a", 0.3204, 0.1437, 0.5203], ["O", "1a", 0.3885, 0.5708, 0.7293], ["O", "1a", 0.3915, 0.0595, 0.2066], ["O", "1a", 0.4689, 0.2568, 0.6345], ["O", "1a", 0.52, 0.3254, 0.1397], ["O", "1a", 0.5479, 0.9, 0.6967], ["O", "1a", 0.5692, 0.7294, 0.3932], ["O", "1a", 0.6188, 0.8365, 0.0323], ["O", "1a", 0.6339, 0.4674, 0.2604], ["O", "1a", 0.6959, 0.556, 0.9016], ["O", "1a", 0.727, 0.389, 0.573], ["O", "1a", 0.7571, 0.949, 0.162], ["O", "1a", 0.8301, 0.0215, 0.6355], ["O", "1a", 0.8786, 0.2298, 0.0983], ["O", "1a", 0.8971, 0.6945, 0.5422], ["O", "1a", 0.9452, 0.1617, 0.7595]], "relaxed_in": "r²SCAN+U (U = 2.4 eV on Ni and 1.7 eV on Mn)", "starting_structure": "a calculated one from the Materials Project"}, "values": {"log_moment_slope_with_log_volume": null, "hydrostatic_bulk_modulus_GPa": null}, "ground_state": {"method": "r²SCAN+U", "program": "dft", "energy_above_hull_meV_per_atom": 54, "magnetic_order": "ferrimagnetic", "kind_of_order_is_decided_in_this_method": false}, "notes_on_the_results": {"notes": ["Under pressure the cell's shape doesn't follow smoothly, so the numbers that follow may be far off, and don't count as results. With 2% less and more volume (steps of 0.02 in ln V), and the shape and atoms relaxed, in the same magnetic order, the pressure changes by +3.61 and −2.87 GPa, which is a bulk modulus of 162 GPa. Each 1% of volume changes a by 0.27%, b by 0.69% and c by 0.12%, and the angles too. The integral of the spin density's size, which is 0.46 μB per atom, changes by −0.90% when squeezed and by +0.86% when stretched, so d ln m/d ln V is 0.44. The net moment doesn't change.", "Its elastic constants didn't settle whether the structure is mechanically stable, and these results are for it with its symmetry kept.", "The remaining notes are on the crystal's structure and ground state.", "The crystal's relaxation began in space group R3 with 36 atoms in the primitive cell, and didn't keep that symmetry.", "The magnetic order is undecided, since the lowest states are too close to rank with confidence.", "The ground state's Fermi level lies about 0.3 eV above a gap of about 0.7 eV, with 1 electron between them for every 36 atoms.", "The crystal comes out as a metal with its U, which suits insulators: a U favours moments, and an order of charges or orbitals that would open a gap can be missed."]}, "run_times": {"this_property": ["r²SCAN+U relaxation in a fixed cell, 11 runs (36 atoms, 6×6×6 k-mesh, spin-polarised): from 2.8 min (2 steps) to 26 min (9 steps) on 16 vCPUs, summing to 99 min."]}}